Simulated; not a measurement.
{"formula": "YSc2Ag", "space_group": "Pnma", "property": "electric field gradients and quadrupole couplings", "method": {"name": "r²SCAN", "program": "dft", "known_error": "In our tests on 74 crystals, 83 quadrupole couplings of various elements lay typically 10% from the measured ones, and within 25% four times in five, though small ones can be far off."}, "notes": ["The gradients are for atoms at rest. Vzz is the tensor's principal value of largest size. A coupling is the size of eQVzz/h, for the isotope's tabulated quadrupole moment Q (Stone, IAEA, INDC(NDS)-0833, 2021)."], "caution": "Some of these results are doubtful; see the notes after them.", "values": {"sites": {"Y": {"Vzz_1e21_V_per_m2": -3.6, "asymmetry": 0.58}, "Sc": {"Vzz_1e21_V_per_m2": 2.09, "asymmetry": 0.55, "Vzz_axis": "at 75° to its shortest bond (to Ag)", "isotope": "45Sc", "quadrupole_coupling_size_MHz": 11.1, "highest_NQR_line_MHz": 2.31}, "Ag": {"Vzz_1e21_V_per_m2": 9.85, "asymmetry": 0.55}}}, "structure": {"cell": {"a": 6.438, "b": 9.884, "c": 6.201}, "sites": [["Y", "4c", 0.0119, 0.25, 0.1059], ["Sc", "8d", 0.1745, 0.5378, 0.3152], ["Ag", "4c", 0.0914, 0.25, 0.5765]], "relaxed_in": "r²SCAN", "starting_structure": "a calculated one from the Alexandria database"}, "ground_state": {"method": "r²SCAN", "program": "dft", "energy_above_hull_meV_per_atom": 61, "magnetic_order": "none"}, "notes_on_the_results": {"notes": ["At Y and Ag, a coarser mesh of k-points may change the gradient by up to a quarter, or by 0.04 × 10²¹ V/m² where it is small."]}, "run_times": {"this_property": ["r²SCAN single point with electric field gradients, 2 runs (16 atoms): 18 s (240 k-points) and 26 s (480 k-points) on 16 vCPUs (Intel Xeon)."]}}